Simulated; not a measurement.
{"formula": "Cs2W3O9(TeO3)", "space_group": "P6_3", "property": "relaxed structure and formation energy", "method": {"name": "r²SCAN", "program": "our DFT code", "known_error": "On oxides and halides in our tests, it missed measured formation enthalpies by 0.07 eV per atom and volumes by 1% on average. Its competing phases and elements may have used any of our builds. Put on one zero, their energies agreed within 0.13 meV per atom in nine of ten, but about one magnetic run in fifty ended in another state."}, "notes": ["A learned potential took the relaxation's first steps, and DFT finished it. No distortion of lower symmetry was looked for, except any that an order of spins or orbitals brings, so the crystal may be unstable against one.", "The values with spin–orbit coupling rest on a further run, with no atom moved. All the others leave it out. In our tests on six compounds, our DFT code and VASP differed by 0.01 eV per atom on average in the coupling's effect on the formation energy.", "The hull is built from a list of measured and predicted phases of these elements, in the same method. Most of those were relaxed by a learned potential and then loosely by DFT, which in a few left the potential's cell as it was.", "In our tests the cohesive energies of 22 transition metals missed by 0.4 eV per atom on average, and a compound carries its elements' errors in proportion.", "A label such as Cs1 counts that element's sites, in the structure's order.", "The formation energy is relative to bcc Cs, bcc W, trigonal Te and O₂ molecules.", "Our list of phases has no other structure of this formula, so none was compared.", "In a wide-gap oxide of Ti, V, Nb, Ta, Mo or W, the gap in r²SCAN is typically 0 to 15% below the measured edge of absorption, by our tests.", "With spin–orbit coupling a gap in r²SCAN is usually too narrow, so it needn't be nearer the real one than the gap without."], "caution": "Some of these results are doubtful; see the notes after them.", "values": {"formation_energy_eV_per_atom": -2.191, "energy_above_hull_meV_per_atom": 0, "cohesive_energy_eV_per_atom": 5.61, "band_gap_eV": 3.2, "gap_is_direct": true, "least_direct_gap_eV": 3.2, "density_g_per_cm3": 6.45, "volume_Å3_per_atom": 16.26, "magnetic_order": "none", "formation_energy_with_spin_orbit_eV_per_atom": -2.178, "band_gap_with_spin_orbit_eV": 2.98, "least_direct_gap_with_spin_orbit_eV": 2.98, "dimensions_of_bonding": 3, "is_polar": true, "nearest_neighbours_Å": {"W–O": 1.74, "Te–O": 1.89, "Cs–O": 3.05}, "neighbours": {"Cs1": "15 O at 3.05 to 3.72 Å", "Cs2": "15 O (3 at 3.13 and 12 at 3.54 to 3.76 Å) [3 more O at 3.96 Å]", "W": "6 O at 1.74 to 2.12 Å [WO₆ octahedron, uneven bonds, angles 80 to 100°]", "Te": "3 O at 1.89 Å [TeO₃ trigonal pyramid]", "O1": "2 W at 1.85 and 2.03 Å (139° apart) and 1 Cs at 3.15 Å", "O2": "2 W at 1.84 and 2.03 Å (150° apart) and 2 Cs at 3.45 and 3.54 Å", "O3": "1 Te at 1.89 Å, 1 W at 2.12 Å (Te–O–W 132°) and 3 Cs (1 at 3.13, 1 at 3.67 and 1 at 3.72 Å)", "O4": "1 W at 1.74 Å and 3 Cs (1 at 3.05 and 2 at 3.76 Å)"}, "shortest_distances_of_other_pairs_Å": {"W–W": 3.63}, "lowest_mixture_of_other_formulas": [{"formula": "Cs6W11O36", "space_group": "R-3c", "share_of_atoms": 0.803, "formation_energy_eV_per_atom": -2.405}, {"formula": "Cs2Te4O9", "space_group": "I-42d", "share_of_atoms": 0.151, "formation_energy_eV_per_atom": -1.327, "structure_is_from": "the Materials Project"}, {"formula": "TeO2", "space_group": "P4_32_12", "share_of_atoms": 0.045, "formation_energy_eV_per_atom": -1.056, "structure_is_from": "the Materials Project"}], "energy_above_that_mixture_meV_per_atom": -10}, "measured": ["Measured at an unlisted temperature: a = 7.328 Å and c = 12.408 Å (Zhao et al., Crystal Growth & Design, 2015; COD 4513481). The relaxed volume is 1.5% larger. In the measured cell, the relaxed fractional coordinates put every atom within 0.04 Å of its measured place.", "Measured: volume 16.03 Å³/atom (296 K, diffraction)."], "structure": {"cell": {"a": 7.339, "c": 12.552}, "sites": [["Cs", "2b", "1/3", "2/3", 0], ["Cs", "2b", "1/3", "2/3", 0.3611], ["W", "6c", 0.147, 0.3382, 0.6664], ["Te", "2a", 0, 0, 0.431], ["O", "6c", 0.09, 0.5482, 0.6299], ["O", "6c", 0.1218, 0.2479, 0.1748], ["O", "6c", 0.1269, 0.8658, 0.5026], ["O", "6c", 0.1935, 0.3867, 0.8025]], "relaxed_in": "r²SCAN", "before_relaxation": {"source": "a measured one from the Crystallography Open Database", "space_group": "P6_3", "cell": {"a": 7.328, "c": 12.408}, "sites": [["Cs", "2b", "1/3", "2/3", 0], ["Cs", "2b", "1/3", "2/3", 0.3569], ["W", "6c", 0.1459, 0.3387, 0.6635], ["Te", "2a", 0, 0, 0.4269], ["O", "6c", 0.0883, 0.5483, 0.6253], ["O", "6c", 0.1226, 0.2493, 0.1731], ["O", "6c", 0.1284, 0.8664, 0.4988], ["O", "6c", 0.1942, 0.39, 0.8012]]}}, "notes_on_the_results": {"notes": ["Through its 6 O, W shares corners with 4 W (W–O–W 139 to 150°) and 1 Te. Through its 3 O, Te shares corners with 3 W. That count leaves out Cs.", "The relaxed crystal is itself among the listed phases, and the Materials Project or the COD lists a sample in its space group.", "No moments survive from a start with parallel spins.", "The band gap is direct, at Γ. The valence bands are as high at K, to within 0.01 eV.", "Its band edges weren't searched for again with spin–orbit coupling, so its gap with that may be too wide."]}, "run_times": {"relaxation_and_ground_state": ["The learned potential PET-MAD, first guess at the structure, which DFT may not use (36 atoms): 14 s on 4 vCPUs (Intel Xeon).", "Our DFT code, r²SCAN single point, 2 runs (36 atoms, 18 k-points): 42 s and 1.8 min (spin-polarised) on 4 vCPUs (Intel Xeon).", "Our DFT code, r²SCAN single point (36 atoms, 75 k-points): 14 s on 16 vCPUs (AMD EPYC).", "Our DFT code, r²SCAN relaxation (36 atoms, 18 k-points, 7 steps): 29 s on 16 vCPUs (Intel Xeon).", "Our DFT code, r²SCAN single point with band energies, 2 runs (36 atoms, 18 k-points): 15 s (bands at 8 k-points) and 16 s (bands at 24 k-points) on 16 vCPUs.", "Our DFT code, r²SCAN+SOC single point with band energies (36 atoms, 18 k-points, bands at 11 k-points): 34 s on 16 vCPUs (AMD EPYC).", "Together these used 40 vCPU-minutes."]}}